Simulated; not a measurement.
{"formula": "Ag2AuSn4", "space_group": "C2/m", "property": "Bader charges", "method": {"name": "r²SCAN, with Bader's analysis of the density", "program": "our DFT code", "known_error": "In our tests on over 100 crystals, our DFT code's and VASP's mean charges of an element differed by 0.01 e in the median, and by about 0.3 e at most, in perchlorates, where our DFT code's match a calculation with all the electrons."}, "notes": ["Sites are numbered by element in the order of the structure's list, and are given only where an element's atoms differ by 0.05 e or more.", "A Bader charge is not an oxidation state: in a salt it's usually smaller, and in an alloy it also counts how the atoms share the space.", "Our own script averages the atoms' charges, and gives any maximum of the density on a bond between two like atoms of a non-metal or metalloid to those atoms.", "Electrons between the atoms, as in an electride, count as an atom's unless the density has a maximum there.", "The values leave out spin–orbit coupling.", "The remaining notes are on the crystal's structure and ground state.", "r²SCAN puts grey tin, the reference for Sn, about 0.1 eV per atom too far below white tin, the metal (against the real difference in Mehl et al., arXiv:2010.07168). So a metal's formation energy can be about 0.1 eV too high for each Sn atom, as our fit to measured intermetallics also finds, with a wide scatter. That changes its energy above the hull only where elemental Sn is a competing phase."], "structure": {"cell": {"a": 13.224, "b": 4.442, "c": 5.832, "beta": 106.69}, "sites": [["Ag", "4i", 0.2178, 0, 0.343], ["Au", "2a", 0, 0, 0], ["Sn", "4i", 0.1769, 0, 0.8273], ["Sn", "4i", 0.4422, 0, 0.6854]], "relaxed_in": "r²SCAN", "starting_structure": "a calculated one from the Alexandria database"}, "values": {"mean_charges_e": {"Ag": -0.2, "Au": -0.86, "Sn": 0.32}, "charges_of_unlike_sites_e": {"Sn1": 0.27, "Sn2": 0.36}, "mean_basin_volumes_Å3": {"Ag": 19.3, "Au": 24.6, "Sn": 25.2}}, "ground_state": {"method": "r²SCAN", "program": "our DFT code", "energy_above_hull_meV_per_atom": 71, "magnetic_order": "none"}, "run_times": {"this_property": ["Our DFT code, r²SCAN single point with Bader charges (7 atoms, 576 k-points): 12 s on 16 vCPUs (AMD EPYC)."]}}